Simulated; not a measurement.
{"formula": "MgIrPt2", "space_group": "Cmmm", "property": "optical response and colour of a metal", "method": {"name": "r²SCAN", "program": "dft", "known_error": "In our tests on 21 metals, its reflectance near 633 nm missed the measured one by 4 percentage points in the median, but by 19 to 28 in copper, TiN and AuAl₂, and in an earlier test by 38 in VN."}, "notes": ["The spectrum is that of independent particles, without local fields or spin–orbit coupling. The free electrons' damping isn't calculated, but taken as 0.1 eV. The transitions between bands are smeared by 0.1 eV, and their lifetimes, which would smooth peaks and dips, are left out.", "A reflectance is a flat surface's at normal incidence, and the colour is that of its mirror reflection in daylight. They and ε are means over polarisations. The film is free-standing and has that mean ε, and the sunlight is AM1.5G. The sphere is far smaller than the wavelength, and a value for a range is a mean over photon energy.", "The lowest plasmon is taken as the first energy at which ε₁ rises through zero with an ε₂ under 2, or under 5 if that zero is sharp."], "structure": {"cell": {"a": 5.588, "b": 7.676, "c": 2.779}, "sites": [["Mg", "2a", 0, 0, 0], ["Ir", "2b", 0.5, 0, 0], ["Pt", "4f", 0.25, 0.25, 0.5]], "relaxed_in": "r²SCAN", "starting_structure": "a calculated one from the Alexandria database"}, "values": {"unscreened_plasma_energy_of_free_electrons_eV": 7.26, "least_unscreened_plasma_energy_over_polarisations_eV": 6.4, "polarisation_of_plasmon_and_onset": "along c", "lowest_plasmon_eV": null, "interband_onset_eV": null, "reflectance_percent": {"450 nm": 64, "550 nm": 70, "633 nm": 69, "650 nm": 69}, "permittivity_at_633_nm": {"ε1": -14, "ε2": 24}, "interband_ε2": {"0.5 eV": 85, "0.75 eV": 39, "1 eV": 30, "1.25 eV": 27, "1.5 eV": 25, "2 eV": 23, "3 eV": 9.4, "5 eV": 6.1}, "plasmonic_quality_−ε1/ε2_at_633_nm": 0.57, "colour_CIELAB": {"L*": 87, "a*": -1, "b*": 4, "C*": 5}, "sunlight_absorbed_by_an_opaque_piece_percent": 27, "daylight_through_a_10_nm_film_percent": 20, "width_of_hyperbolic_range_eV": 0.0, "absorption_of_a_small_sphere_in_water_um2_per_um3": {"400 to 700 nm": 16, "700 to 1350 nm": 3.5}, "mean_interband_ε2_from_800_to_2500_nm": 36}, "ground_state": {"method": "r²SCAN", "program": "dft", "energy_above_hull_meV_per_atom": 71, "magnetic_order": "none"}, "notes_on_the_results": {"notes": ["The free electrons' plasma energy is 7.26 eV (7.1 along a, 6.4 along b and 8.1 along c). The plasmon is given for light polarised along c, where the crystal conducts best. That polarisation's ε₁ first rises through zero at 6.83 eV, but with an ε₂ of 4.7 that is too damped to count as a plasmon. With such a loss a zero counts only if its width is under a fifth of its energy, and this one's width is more than that energy. That polarisation has no plasmon up to 24 eV.", "For light polarised along c, the ε₂ of the transitions between bands is already over 1 at 0.3 eV, the lowest energy that is looked at, so no onset is given.", "At 633 nm, by axis, ε is −8.2 + 27i along a, −12 + 22i along b and −20 + 22i along c. Depending on the polarisation, it reflects 64% along a, 67% along b and 75% along c, a contrast of 11 points.", "The absorption of a small sphere of it in water has no strong, clear peak between 0.5 and 5 eV, but rises to 79 μm² per μm³ by 5 eV. The sphere's plasmon needs ε₁ near −3.5 and a small ε₂.", "From 5.66 eV to 6.82 eV, ε₁ is negative for one polarisation and positive for another, and that is the widest of several such stretches. But to count as hyperbolic it has to be larger in size than ε₂ in both, and no such range is 0.05 eV wide. Within that stretch it comes nearest at 6.18 eV, where ε is −0.07 + 4.9i along a, 0.66 + 6.0i along b and −0.57 + 5.2i along c."]}, "run_times": {"this_property": ["r²SCAN single point with independent-particle optics (4 atoms, 1,024 k-points, 68 bands, k·p interpolation between the k-points): 63 s on 4 vCPUs (AMD EPYC)."]}}